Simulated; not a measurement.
{"formula": "RbNaPbSe2", "space_group": "C2/m", "property": "orbital make-up of the electronic states", "method": {"name": "r²SCAN+rVV10, with Löwdin's projections of the states", "program": "our DFT code", "known_error": "In our tests on 61 crystals, our DFT code and VASP agreed within 0.05 eV on a centre and 1 point on a share nine times in ten, but another choice of orbitals often changes a share by 10 to 60% of itself, and typically moves a centre by 0.1 eV, or by 0.3 for an early metal's d and 0.7 for a metal's p."}, "notes": ["Our DFT code projects the states on free atoms' orbitals, made orthogonal by Löwdin's method, and our own script averages over energy, so counts and shares are approximate.", "A shell's centre is the mean energy of the middle 80% of its filled states, over all its element's atoms, and its marks are the means around their 10% and 90% points. Its count includes its share of the bonds, so a formally empty shell has one too.", "Energies are from the valence-band top, and states are counted down to −17 eV. A shell may have gaps between its marks, so its centre is a mean and needn't be a level. Weight in a distant band can pull a mark far out, and the centre too.", "The shares of the highest filled and the lowest empty state are means over any states that are degenerate with them. Those within 0.3 eV can differ, since a flatter band nearby can outweigh that state.", "The rest of the states lies in shells that aren't named, such as most elements' outer s, or in no orbital, as between the atoms. Most metals' empty p shells aren't projected on, so their neighbours' counts and shares take in part of that weight.", "These states are calculated without spin–orbit coupling, which would split Pb 6p, Rb 4p and Se 4p.", "The remaining notes are on the crystal's structure and ground state.", "Without spin–orbit coupling, the gap in r²SCAN+rVV10 of a compound of Pb, Bi or Po can be far wider than the real one, as it is in PbTe and Bi₂Te₃.", "With spin–orbit coupling a gap in r²SCAN+rVV10 is usually too narrow, so it needn't be nearer the real one than the gap without."], "structure": {"cell": {"a": 15.751, "b": 4.73, "c": 9.62, "beta": 92.64}, "sites": [["Rb", "4i", 0.1793, 0, 0.1793], ["Na", "4i", 0.1909, 0, 0.563], ["Pb", "4i", 0.4461, 0, 0.2847], ["Se", "4i", 0.1442, 0, 0.8348], ["Se", "4i", 0.3728, 0, 0.5493]], "relaxed_in": "r²SCAN+rVV10", "starting_structure": "a calculated one from the Alexandria database"}, "values": {"filled_shells": {"Rb 4p": {"electrons_per_atom": 6.0, "centre_eV": -11.12, "lower_mark_eV": -11.4, "upper_mark_eV": -11.0}, "Pb 6s": {"electrons_per_atom": 1.9, "centre_eV": -7.2, "lower_mark_eV": -9.3, "upper_mark_eV": -2.4}, "Pb 6p": {"electrons_per_atom": 1.7, "centre_eV": null, "lower_mark_eV": null, "upper_mark_eV": -1.2}, "Se 4p": {"electrons_per_atom": 5.0, "centre_eV": -1.44, "lower_mark_eV": -2.9, "upper_mark_eV": -0.3}}, "shares_within_0.3_eV_of_the_valence_band_top_percent": {"Se 4p": 83, "Pb 6s": 11, "Pb 6p": 3, "the rest": 4}, "shares_within_0.3_eV_of_the_conduction_band_bottom_percent": {"Pb 6p": 63, "Se 4p": 10, "Pb 6s": 1, "the rest": 27}, "shares_of_the_highest_filled_state_percent": {"Se 4p": 84, "Pb 6s": 11, "Pb 6p": 3, "the rest": 2}, "shares_of_the_lowest_empty_state_percent": {"Pb 6p": 62, "Se 4p": 7, "the rest": 31}}, "ground_state": {"method": "r²SCAN+rVV10", "program": "our DFT code", "energy_above_hull_meV_per_atom": 87, "magnetic_order": "none"}, "notes_on_the_results": {"notes": ["Part of Pb 6p lies far down, among the s bands, which pull its lower mark down to −9.4 eV, and can pull its centre too, which comes out at −2.60 eV, so neither is given as a value.", "The highest energy at which Rb 4p holds most of the states is −10.91 eV, and the next band begins 3.00 eV above that."]}, "run_times": {"this_property": ["Our DFT code, r²SCAN+rVV10 single point with density of states (10 atoms, 108 k-points, 864-point k-mesh for the density of states): 60 s on 16 vCPUs (Intel Xeon)."]}}